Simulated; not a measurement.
{"defect": "Ge in place of Ga", "passivant": "H", "place": "2.2 Å into the amorphous InGaZnO₄ from interface 1, amorphous InGaZnO₄ under amorphous Al₂O₃", "stack": "amorphous Al₂O₃ on amorphous InGaZnO₄", "series": ["H beside an impurity on one Ga site of amorphous InGaZnO₄ (at Ga3) in a stack of amorphous Al₂O₃ on amorphous InGaZnO₄, by the impurity"], "model": "The clean cell has 270 atoms and is 11.0 × 11.0 Å in the plane. It repeats 14 Å of amorphous InGaZnO₄ and 11 Å of amorphous Al₂O₃, with no vacuum. The periodic stack has 14 Å of amorphous InGaZnO₄ and 11 Å of amorphous Al₂O₃, with two abrupt interfaces and no hydrogen. Both glasses were melted and quenched together, with walls to keep their cations from mixing, on the learned potential NEP89, and then annealed on the learned potential PET-MAD, while a restraint kept the layers from polarising along the normal. This one was chosen from 8 that r²SCAN relaxed, by their energies, gaps, built-in fields and odd coordinations. r²SCAN aged it by keeping whichever of 630 local disturbances lowered it, and relaxed its atoms and its period at a fixed area. The disorder of so small a cell leaves a built-in field of about 0.4 V/nm in the amorphous InGaZnO₄, in r²SCAN. It is one model of many possible local structures.", "method": "Plane-wave PAW DFT in our DFT code, with waves that fade out about a cutoff of 510 eV and end at 561, the one k-point (¼, ¼, ¼) and 0.01 eV of Gaussian smearing. The meta-GGA r²SCAN and the screened hybrid HSE06 each relaxed all the atoms, at a fixed lattice. The learned potential PET-MAD, which knows no charge, relaxed 44 starts of the bare defect and 80 with the passivant, and proposed their forms. Rough neutral single points, and then the relaxed states' orbitals, suggested which charges could be stable with the Fermi level between about 0.0 and 2.9 eV on HSE06's scale below. No charge past ±4 was tried, nor past ±2 in a cell that differs from the clean one only by an O atom or an added H. r²SCAN relaxed the likeliest forms, and any that were built by rule, with the charge +1 or 0 when bare and +2 or 0 with the passivant. In each charge that the bare defect or the passivated one held, it also relaxed any new form among the lowest two that another learned potential found from those forms and 32 or more distortions. For the bare and the passivated defect that search had two rounds, whose starts and forms are counted together, repeats included. The second had more and other distortions, and handed up to twice as many forms to r²SCAN. HSE06 relaxed the lowest of them, and further starts. Each charge's lowest state was then solved again with a free spin and a search for lower electronic states. A charge counts only if it stays at the defect, and its periodic images are removed by this study's own solution of Komsa and Pasquarello's model for layered dielectrics. The single points are only of the charges that HSE06 holds. So small a cell can't show a shallow level. A layer's band edges are calculated apart, in the same functional on a k-mesh, and lined up by the potential at its inner atoms. They are the bulk material's, and lack a thin layer's confinement, though a monolayer's are those of the lone sheet. A crystal's have r²SCAN's shift from spin–orbit coupling, which nothing else has, and a glass's lie in the tails of its bands. No energy has vibrations or temperature.", "known_errors": "Against 10 measured activation energies of H₂'s reaction with dangling bonds and of the H's loss, with zero-point terms, HSE06 was 0.35 eV off on average (16% of their size). That missed our marks, but beat predicting no change between like cases. The others' mean misses were: HISS 0.36 eV (17%), r²SCAN 0.39 eV (18%). At the Si and Ge of a channel, its barriers counted from H₂ in the gas were on average 0.33 eV too low (21%), and its energies to free an H atom 0.48 eV too high (18%). Some of the measured barriers count from H₂ dissolved in the oxide, which could move that first error by 0.1 eV (6%) either way. Those are all in Si, SiGe, SiC or SiO₂, and no other material's, passivant's or step's energy was checked. r²SCAN's anharmonic X–H stretches were on average 2.6% from 12 measured ones, some of them on free surfaces. That failed our check, as it did no better between like cases than predicting no change. Against 10 measured levels of dangling bonds at Si and SiC under SiO₂, HSE06 was 0.58 eV off on average (28% of the gap). That failed our check, as it did no better between like cases than predicting no change. On Si its +1/0 levels were on average 0.31 eV too low (28%), and its 0/−1 levels 0.13 eV too high (12%). On SiC those of a C adatom over a second-layer C, which may not be the measured centre, were 2.01 eV too high (62%). Against 46 measured levels of main-group defects in bulk crystals, placed in the middle of such stacks' channels, HSE06 gave a value for 43, and was 0.13 eV off on average (7% of the gap). That missed our marks, but beat predicting no change between like cases. Against 24 measured levels of transition metals placed likewise, HSE06 was 0.18 eV off on average (13% of the gap). That passed our check. Against 9 measured levels in insulators, which are less surely assigned, HSE06 gave a value for 7, and was 0.54 eV off on average (8% of the insulator's calculated gap), mostly too low. That missed our marks, but beat predicting no change between like cases. Against 36 measured valence offsets at insulators, HSE06 was 0.73 eV off on average (36% of their size), mostly too low. That missed our marks, but beat predicting no change between like cases. HSE06's isotropic hyperfine couplings were a median of 22% from 9 measured ones. That missed our marks, but beat predicting no change between like cases. This stack's HSE06 barrier for holes from amorphous InGaZnO₄ into amorphous Al₂O₃, as a mean over its interfaces, is 1.21 eV (127%) under one laboratory's measurement, and has the opposite sign, so which side's band edge is the higher is probably wrong here. A 4×4 k-mesh moved r²SCAN's formation energies of seven defects by up to 0.03 eV (about 1%) in a stack on Si that is 12 Å wide, and a Si vacancy's by 0.18 eV (about 5%) in one of 11 Å. The search for forms had one round unless the method says two, and it can miss a lower one, above all in a glass. After one round, a harder search put some charge over 0.1 eV lower in r²SCAN in 18 of 70 random defects, by 0.55 eV on average (19% of those formation energies) and up to 1.3. After two, a third round did so in 8 of 50 others, by 0.47 eV on average (23% of those formation energies) and up to 1.0. A state with fewer than two unpaired electrons had our DFT code's light search for lower electronic states, and its standard one lowered none of 180 such states. In 139 defects, VASP's r²SCAN levels on the same structures differed by 0.02 eV on average (0.8% of the first layer's HSE06 gap). In 73 cases drawn at random, a wider search from another seed found a passivated form over 0.1 eV lower in r²SCAN for 21, by up to 3.44 eV (74% of its binding energy). In 69 cases, VASP's r²SCAN binding energy on the same structures differed by 0.03 eV on average (0.5%).", "notes": ["The lone interstitial: In HSE06's charge +1 it brings the new bonds Ga18–O129, In24–O110, In24–O231, In37–O72, In37–O218, In39–O117, Zn41–O258, Zn43–O85, Zn44–O104 and O90–H271. In HSE06's charge +1 the stack has rebonded well beyond the defect, and an atom over 5 Å away has moved by over 1 Å. Its energy and levels include that rearrangement.", "In HSE06 the valence band of amorphous Al₂O₃ reaches into the gap of amorphous InGaZnO₄, to 0.41 eV, so a level or a Fermi level under that lies in that band.", "Bare: None of the other charges that were tried gave HSE06 a deep level in that range. This cell can't show a shallow level.", "With the passivant: Other charges were tried only in r²SCAN, which gave none that HSE06 took up. This cell can't show a shallow level."], "conventions": "Edges, levels and orbitals count from each functional's own valence edge of amorphous InGaZnO₄, where that layer comes nearest to the bare defect, though a lone interstitial inside that layer counts from the edge at its own place. A built-in field makes that edge vary with depth, which moves any energy that changes the charge. A binding energy is what it takes to remove the passivant, and a reaction energy is negative where passivation gives energy off. An energy at an edge or at mid-gap has the Fermi level there in amorphous InGaZnO₄, and each defect in its lowest held charge. Atoms keep their numbers in the clean stack, added ones follow those, and z runs across the layers. Each near atom is at its periodic image nearest the defect, so a bond may cross the cell's edge. An IAO charge is an atom's charge in our DFT code's intrinsic atomic orbitals.", "band_edges_eV": {"HSE06": {"amorphous InGaZnO₄": {"valence": 0.0, "conduction": 2.62}, "amorphous Al₂O₃": {"valence": 0.41, "conduction": 5.85}}, "HISS": {"amorphous InGaZnO₄": {"valence": 0.0, "conduction": 3.55}, "amorphous Al₂O₃": {"valence": 0.34, "conduction": 6.85}}, "TASK": {"amorphous InGaZnO₄": {"valence": 0.0, "conduction": 2.47}, "amorphous Al₂O₃": {"valence": 0.31, "conduction": 6.43}}, "r²SCAN": {"amorphous InGaZnO₄": {"valence": 0.0, "conduction": 1.51}, "amorphous Al₂O₃": {"valence": 0.38, "conduction": 4.75}}}, "binding_energy_eV": {"against a free H atom": {"at the valence edge": {"HSE06": 5.65, "HISS": 6.38, "r²SCAN": 4.71}, "at mid-gap": {"HSE06": 4.34, "HISS": 4.6, "r²SCAN": 3.96}, "at the conduction edge": {"HSE06": 3.03, "HISS": 2.83, "r²SCAN": 3.2}}}, "reaction_energy_at_mid-gap_eV": {"exchanging atoms with H₂ molecules": {"HISS": -2.34}}, "effect on the gap of amorphous InGaZnO₄": {"bare, it has the charge +1 across the gap, as a fixed charge or an ionised donor; with the passivant, it has the charge +2 across the gap, as a fixed charge or an ionised donor": ["HSE06", "HISS", "r²SCAN"]}, "lowest_held_charges_as_the_Fermi_level_rises_through_that_gap": {"bare": {"HSE06": ["+1"], "HISS": ["+1"], "TASK": ["+1"], "r²SCAN": ["+1"]}, "passivated": {"HSE06": ["+2"], "HISS": ["+2"], "r²SCAN": ["+2"]}}, "charge_transition_levels_eV": {"bare": "No deep level was found.", "passivated": "No deep level was found."}, "agreement_of_the_functionals": {"spread_of_the_binding_energy_at_mid-gap": "0.64 eV, or 15% of HSE06's binding energy", "all_give_the_reaction_with_the_elements_one_sign": true, "all_give_one_effect_on_the_gap": true}, "bare_at_mid-gap_in_HSE06": [{"charge": "+1", "net_spin_moment_mu_B": 0, "atoms": [{"atom": "Ge271", "bonds_angstrom": {"O268": 1.74, "O103": 1.815, "O138": 1.832, "O266": 1.896, "O74": 1.947}, "iao_charge": 1.5}, {"atom": "In40", "bonds_angstrom": {"O90": 2.103, "O130": 2.114, "O105": 2.13, "O246": 2.162, "O78": 2.174}, "iao_charge": 1.29, "iao_charge_in_the_clean_stack": 1.29}, {"atom": "O103", "bonds_angstrom": {"Ge271": 1.815, "Ga6": 1.926, "Zn41": 1.932}, "bond_angles_degrees": [97.0, 116.3, 129.2], "iao_charge": -0.89, "iao_charge_in_the_clean_stack": -0.89}], "new_bonds_angstrom": {"O74–Ge271": 1.95, "O103–Ge271": 1.82, "O138–Ge271": 1.83, "O266–Ge271": 1.9, "O268–Ge271": 1.74}, "broken_bonds_angstrom": {"In40–O103": 2.79}, "largest_move_of_a_host_atom_angstrom": {"within 5 Å": 0.2, "beyond": 0.1}, "included_correction_for_periodic_images_eV": 0.07}], "passivated_in_HSE06": [{"charge": "+2", "net_spin_moment_mu_B": 0, "atoms": [{"atom": "Ge271", "bonds_angstrom": {"O266": 1.719, "O268": 1.737, "O138": 1.757, "O103": 1.8}, "bond_angles_degrees": [100.6, 104.4, 105.1, 113.7, 114.7, 118.3], "iao_charge": 1.51}, {"atom": "H272", "bonds_angstrom": {"O74": 0.982}, "iao_charge": 0.37}, {"atom": "Ga6", "bonds_angstrom": {"O224": 1.813, "O85": 1.864, "O103": 1.881, "O258": 1.923}, "bond_angles_degrees": [86.3, 94.4, 106.4, 118.6, 124.3, 124.4], "iao_charge": 1.08, "iao_charge_in_the_clean_stack": 1.07}, {"atom": "O266", "bonds_angstrom": {"Ge271": 1.719, "Zn47": 2.063, "Zn59": 2.11}, "bond_angles_degrees": [98.8, 116.8, 141.3], "iao_charge": -1.04, "iao_charge_in_the_clean_stack": -1.01}, {"atom": "Ga14", "bonds_angstrom": {"O84": 1.804, "O264": 1.827, "O260": 1.931, "O115": 1.998}, "bond_angles_degrees": [81.7, 97.2, 106.9, 113.1, 121.1, 130.4], "iao_charge": 1.11, "iao_charge_in_the_clean_stack": 1.07}, {"atom": "O138", "bonds_angstrom": {"Ge271": 1.757, "Zn44": 1.993, "In38": 2.168}, "bond_angles_degrees": [108.4, 113.0, 128.8], "iao_charge": -0.93, "iao_charge_in_the_clean_stack": -0.88}, {"atom": "In40", "bonds_angstrom": {"O90": 2.097, "O130": 2.106, "O105": 2.13, "O78": 2.178, "O246": 2.192}, "iao_charge": 1.3, "iao_charge_in_the_clean_stack": 1.29}, {"atom": "O103", "bonds_angstrom": {"Ge271": 1.8, "Ga6": 1.881, "Zn41": 2.016}, "bond_angles_degrees": [106.7, 114.8, 121.6], "iao_charge": -0.87, "iao_charge_in_the_clean_stack": -0.89}], "new_bonds_angstrom": {"Ga6–O258": 1.92, "Ga14–O115": 2.0, "O74–H272": 0.98, "O103–Ge271": 1.8, "O138–Ge271": 1.76, "Al146–O213": 2.12, "O266–Ge271": 1.72, "O268–Ge271": 1.74}, "broken_bonds_angstrom": {"Ga6–O266": 2.9, "Ga14–O138": 3.26, "In40–O103": 2.87}, "largest_move_of_a_host_atom_angstrom": {"within 5 Å": 0.83}, "included_correction_for_periodic_images_eV": 0.16, "near_atoms_angstrom": {"O74": [-0.46, 0.95, 0.01], "Zn44": [1.49, 1.1, 0.5], "O268": [-0.33, -1.47, 1.3], "O138": [1.85, -0.61, -0.46], "Ga12": [-1.49, 0.14, 1.37], "Ge271": [0.73, -1.9, -0.01], "H272": [-0.73, 1.9, 0.01], "O103": [-0.34, -2.57, -1.28], "Zn41": [-1.51, -1.39, -2.42], "Ga10": [0.1, 1.19, -2.95], "O81": [-1.79, 0.74, -2.65], "O193": [1.61, 3.01, 0.24], "O83": [-2.26, 1.75, 1.95], "O264": [2.59, 1.01, 2.17], "In38": [2.45, -0.92, -2.52], "O266": [1.84, -3.17, 0.34], "O253": [-1.59, 3.4, -0.31], "Zn53": [-2.11, 2.55, -1.97], "O260": [1.95, -1.48, 3.31], "O90": [-3.22, -1.55], "Ga14": [3.41, -0.6, 2.4], "Ga8": [-2.85, 3.26, 1.05], "Ga6": [0.67, -3.83, -2.24], "O224": [2.17, -2.97, -2.79], "Zn47": [0.58, -4.37, 1.45], "In40": [-2.8, -3.75, -0.36], "Zn59": [3.88, -2.76, 0.03], "O246": [-1.01, -4.68, 0.5], "O84": [4.58, -1.24, 1.19], "O105": [-3.43, -3.39, 1.64], "O85": [0.64, 5.39, -1.69], "O78": [-2.17, -5.05, -1.99], "O258": [-4.49, -3.98], "O115": [4.26, -0.8, 4.2], "O130": [-3.83, -5.46, 0.32]}}], "hydrogen's_vibrations_in_r²SCAN": {"charge": "+2", "stretches_with_only_that_bond's_atoms_moving_per_cm": [{"bond": "O74–H272", "length_angstrom": 0.988, "with_H": {"harmonic": 3277, "anharmonic_fundamental": 2955}, "with_D": {"harmonic": 2385, "anharmonic_fundamental": 2218}}], "harmonic_modes_of_its_H_with_all_other_atoms_held_per_cm": [949, 1121, 3181], "their_zero_point_energy_eV": {"H": 0.326, "D": 0.23}}, "higher_forms_with_the_passivant": {"charge +2": {"r²SCAN": [{"eV_higher": 0.3, "net_spin_moment_mu_B": 0, "new_bonds_angstrom": {"Ga6–O258": 2.18, "In31–O106": 2.21, "In40–O206": 2.33, "O74–Ge271": 1.95, "O103–Ge271": 1.81, "O138–Ge271": 1.85, "O246–H272": 0.98, "O266–Ge271": 1.91, "O268–Ge271": 1.74}, "broken_bonds_angstrom": {"In31–O206": 2.76, "In40–O103": 3.6, "In40–O246": 3.32}}, {"eV_higher": 0.54, "net_spin_moment_mu_B": 0, "new_bonds_angstrom": {"O74–Ge271": 1.95, "O103–Ge271": 1.85, "O138–Ge271": 1.87, "O224–H272": 0.99, "O266–Ge271": 1.86, "O268–Ge271": 1.74}, "broken_bonds_angstrom": {"Zn50–O224": 2.48, "Zn59–O266": 2.75}}, {"eV_higher": 0.74, "net_spin_moment_mu_B": 0, "new_bonds_angstrom": {"Ga1–O265": 1.95, "O74–Ge271": 2.0, "O81–H272": 1.02, "O103–Ge271": 1.82, "O138–Ge271": 1.84, "O266–Ge271": 1.87, "O268–Ge271": 1.74}, "broken_bonds_angstrom": {"Ga1–O81": 3.11, "In40–O103": 2.77}}, {"eV_higher": 0.98, "net_spin_moment_mu_B": 0, "new_bonds_angstrom": {"Ga6–O258": 2.12, "O74–Ge271": 1.93, "O103–Ge271": 1.81, "O138–Ge271": 1.83, "O266–Ge271": 1.86, "O268–Ge271": 1.83, "O268–H272": 0.98}, "broken_bonds_angstrom": {"Ga12–O268": 2.35, "In40–O103": 2.87}}]}}, "run_times": ["r²SCAN relaxation in our DFT code, 49 runs (270 to 271 atoms): 71 to 345 s each on 16 vCPUs (AMD EPYC, Intel Xeon).", "search of the defect's forms with the learned potential PET-MAD, 6 runs (270 to 271 atoms): 242 to 1,121 s each on 16 vCPUs (AMD EPYC).", "r²SCAN single point with a search for lower states in our DFT code, 6 runs (270 to 271 atoms): 125 to 171 s each on 16 vCPUs (AMD EPYC).", "r²SCAN rough single points on the proposed forms in our DFT code, 15 runs (270 to 271 atoms): 61 to 239 s each on 16 vCPUs (AMD EPYC, Intel Xeon).", "relaxations with a learned potential, and not DFT, 11 runs (270 to 271 atoms): 9 to 23 s each on one shared H100.", "HSE06 relaxation in our DFT code, 7 runs (270 to 271 atoms): 16 to 95 s each on one H200.", "HSE06 single point with a search for lower states in our DFT code, 5 runs (270 to 271 atoms): 35 to 44 s each on one H200.", "HISS single point with a search for lower states in our DFT code, 2 runs (270 to 271 atoms): 49 to 66 s each on one H200.", "HISS single point with a search for lower states in our DFT code (270 atoms): 63 s on one H100.", "TASK single point with a search for lower states in our DFT code, 2 runs (270 atoms): 129 to 156 s each on 16 vCPUs (AMD EPYC).", "r²SCAN displacements of hydrogen in our DFT code (271 atoms): 408 s on 16 vCPUs (AMD EPYC)."]}